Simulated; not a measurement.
{"material": "amorphous HfTiO₄", "nominal_atomic_percent": {"Hf": 16.67, "O": 66.67, "Ti": 16.67}, "how_its_cells_were_made": "The learned potential PET-MAD-S 1.6 cooled 6 melts of about 102 atoms (starting temperature 3600 to 4200 K) at 78 to 270 K/ps, with its pressure corrected to DFT's, to 45% of their starting temperature, and then to 300 K in a few ps. VASP, in r²SCAN+rVV10 without spin, then relaxed each glass's atoms and volume at 0 K. Springs kept the hot anions from pairing. So fast a quench leaves more disorder than a real glass has, and the composition may really crystallise or unmix.", "cell": "Number 1 of 6. One cell's values scatter about the glass's.", "atoms_in_the_cell": {"Hf": 17, "O": 68, "Ti": 17}, "structure": {"method": "A learned potential's quench, last relaxed in r²SCAN+rVV10 by our DFT code.", "cubic_cell_side_angstrom": 10.585, "positions_angstrom": {"Hf": [[2.33, 3.32, 8.96], [0.77, 9.57, 10.19], [0.11, 4.19, 3.66], [1.05, 6.0, 6.41], [0.88, 0.86, 3.06], [6.44, 5.51, 8.6], [2.57, 8.77, 4.95], [3.92, 1.39, 0.58], [8.12, 5.21, 1.75], [3.18, 0.29, 7.53], [5.08, 3.63, 6.08], [3.91, 8.49, 1.83], [0.6, 7.37, 2.28], [5.83, 10.45, 3.7], [9.93, 9.07, 4.91], [10.42, 2.17, 0.31], [8.09, 0.99, 5.63]], "O": [[6.01, 3.51, 8.09], [7.4, 1.43, 3.76], [2.13, 4.32, 2.83], [3.81, 9.01, 6.63], [5.1, 2.49, 4.14], [9.26, 4.25, 0.36], [10.15, 0.63, 9.43], [10.1, 4.68, 5.73], [3.02, 6.76, 5.6], [0.51, 0.26, 1.18], [6.39, 5.17, 0.01], [9.74, 8.76, 8.89], [4.51, 1.85, 6.79], [8.79, 7.49, 5.74], [4.77, 5.35, 7.2], [6.18, 0.01, 5.75], [7.79, 7.12, 1.12], [0.07, 2.58, 2.3], [7.6, 8.95, 7.51], [2.64, 7.48, 3.11], [5.77, 7.67, 5.71], [1.98, 4.64, 7.47], [4.25, 6.85, 0.63], [9.58, 2.26, 6.52], [4.43, 5.52, 2.78], [1.92, 0.04, 5.77], [1.05, 5.95, 4.3], [10.15, 8.16, 0.65], [1.98, 7.99, 0.66], [7.76, 9.5, 4.21], [1.13, 2.5, 4.66], [3.43, 4.16, 4.97], [9.58, 8.05, 3.21], [7.5, 1.12, 7.77], [9.52, 10.29, 6.64], [2.82, 1.42, 2.73], [5.66, 0.73, 1.89], [2.1, 9.93, 8.85], [1.05, 9.36, 3.55], [7.62, 5.74, 6.87], [3.58, 4.76, 10.05], [7.28, 2.94, 5.81], [8.53, 4.2, 8.45], [8.46, 1.72, 0.77], [6.2, 4.85, 4.81], [1.95, 2.26, 0.14], [5.84, 8.67, 2.53], [8.04, 6.84, 9.21], [10.29, 6.26, 7.94], [8.64, 3.98, 3.47], [4.22, 3.2, 1.52], [3.94, 9.69, 3.76], [1.74, 1.89, 7.5], [10.17, 5.66, 2.25], [0.27, 3.34, 9.2], [3.51, 10.06, 0.76], [3.77, 1.81, 9.12], [7.59, 9.94, 9.8], [0.8, 8.11, 5.95], [5.12, 10.38, 8.23], [7.52, 6.52, 3.43], [8.09, 9.61, 1.47], [5.51, 7.45, 8.32], [5.89, 1.53, 10.21], [2.66, 7.07, 8.4], [1.03, 5.67, 10.28], [6.49, 4.06, 2.16], [9.96, 0.58, 4.46]], "Ti": [[4.09, 7.06, 7.24], [8.7, 3.92, 6.7], [8.87, 7.45, 7.62], [0.67, 1.48, 6.08], [7.71, 8.3, 2.76], [6.92, 3.26, 3.74], [4.86, 4.96, 1.03], [5.73, 1.7, 8.38], [7.02, 6.49, 5.21], [3.0, 5.66, 3.9], [3.51, 3.02, 3.25], [2.65, 6.48, 10.12], [5.9, 9.23, 7.02], [7.18, 0.57, 0.71], [10.07, 4.94, 9.47], [8.79, 10.48, 8.4], [8.45, 8.35, 10.51]]}}, "density": {"method": "The volume that VASP's r²SCAN+rVV10 gave after the learned potential's quench.", "known_error": "It was 4% from the measured density (root mean square) in 45 oxide glasses and dense films.", "g_per_cm3": 6.91}, "thermal_conductivity": {"method": "Calculated by the harmonic theory of Allen and Feldman, in r²SCAN+rVV10 without spin, by our plane-wave PAW DFT code. That relaxed the cell's atoms again at its volume, to 0.003 eV/Å, and found its force constants by perturbation theory, at 500 eV and Γ. They were interpolated to 4×4×4 wavevectors, with the long-ranged forces of the Born charges. A mode's diffusivity sums its couplings to the others by the heat flux, and we gave that sum's delta function a Gaussian's standard deviation of 1.2 meV, which is four spacings of the lower half of the modes. The modes have Bose–Einstein statistics, and the structure is frozen at every temperature. Anharmonicity, the long free paths of sound waves, any electrons' heat and a film's interfaces are left out.", "known_error": "It usually reads low, and it failed its check on films. For about 55 bulk oxide glasses at room temperature, it gave a median 0.8 of the measured value, and 0.65 to 1.1 for eight in ten. About a quarter of those were measured as diffusivities, which we multiplied by our own heat capacities. For 19 oxide and nitride films the median was 0.8 too, but that range was 0.5 to 1.6, and it predicted the changes between one laboratory's films no better than assuming none. In–Zn and In–Ga–Zn oxides read 0.45 to 0.75, and no oxide of Hf or Zr could be checked. Other temperatures are nearly unchecked, and the cold values can be much lower still, as Si₃N₄'s was at 100 K.", "at_300_k_w_per_m_k": 0.93, "along_x_y_and_z_at_300_k_w_per_m_k": [0.917, 0.919, 0.955], "by_temperature_w_per_m_k": {"100 K": 0.398, "150 K": 0.589, "200 K": 0.739, "250 K": 0.85, "300 K": 0.93, "400 K": 1.03, "500 K": 1.09, "600 K": 1.13}}, "dielectric_response": {"method": "Perturbation theory in r²SCAN+rVV10 by our DFT code, on a shifted 2×2×2 mesh, with the ions' part from the harmonic modes at Γ. One soft mode can dominate that part in a cell.", "known_error": "These weren't themselves checked against measurements. In 356 oxide cells both constants were a median 2% above those of a method in VASP, whose static constant erred by about 25% against measured oxides. That one was 1.6 to 1.8 times too high for five of nine films with much La or Zr, and only 0.4 to 0.6 of the four highest measured constants, those of Nb₂O₅, SrTa₂O₆, LaLuO₃ and a bismuth borate.", "electronic_dielectric_constant": 5.01, "static_dielectric_constant": 23.8, "mean_born_charges_e": {"Hf": 5.32, "O": -2.58, "Ti": 5.01}}, "notes_on_the_results": {"remarks": ["1 of the 6 melts showed Bragg peaks at first, and ended amorphous only when cooled again, faster."]}, "run_times": ["r²SCAN+rVV10 relaxation, perturbation theory with a field and Allen–Feldman sums in our DFT code (102 atoms): 796 s on 16 vCPUs (AMD EPYC)."]}